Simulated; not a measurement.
{"formula": "Bi3Te2Cl10", "space_group": "P-1", "property": "effective masses", "method": {"name": "r²SCAN+rVV10 without spin–orbit coupling or phonons, as the bare bands' conductivity masses, averaged over each edge's carriers at 300 K", "program": "The DFT code and BoltzTraP2 26.3.1"}, "notes": ["The layers lie in the ab plane.", "A carrier's mass is the harmonic mean over directions.", "The distance to the next band is the least at one k-point, among the states within 0.1 eV of the edge.", "A density-of-states mass gives the effective density of states at 300 K, and can lie under the conductivity mass where a band isn't parabolic.", "Spin–orbit coupling on its heavy atoms can change the masses markedly.", "Values are capped at 50 mₑ. A heavier mass is only rough, and the interpolation's noise can make it far too light.", "Coordinates of k are in the reciprocal axes of the conventional cell."], "caution": "Some of these results are doubtful; see the notes after them.", "structure": {"cell": {"a": 7.193, "b": 8.71, "c": 13.949, "alpha": 88.36, "beta": 82.71, "gamma": 88.67}, "sites": [["Bi", "2i", 0.0561, 0.017, 0.1669], ["Bi", "2i", 0.0872, 0.488, 0.7462], ["Bi", "2i", 0.4201, 0.7386, 0.9754], ["Te", "2i", 0.3128, 0.8742, 0.4598], ["Te", "2i", 0.4119, 0.1688, 0.4266], ["Cl", "2i", 0.0333, 0.1069, 0.3461], ["Cl", "2i", 0.0835, 0.6777, 0.0575], ["Cl", "2i", 0.1749, 0.5369, 0.3515], ["Cl", "2i", 0.1884, 0.2023, 0.7254], ["Cl", "2i", 0.2202, 0.2931, 0.1476], ["Cl", "2i", 0.2598, 0.0399, 0.9745], ["Cl", "2i", 0.2859, 0.7828, 0.8029], ["Cl", "2i", 0.3204, 0.5333, 0.5952], ["Cl", "2i", 0.3627, 0.882, 0.1943], ["Cl", "2i", 0.4085, 0.455, 0.8975]], "relaxed_in": "r²SCAN+rVV10", "starting_structure": "a calculated one from the Materials Project"}, "values": {"electron_mass_mₑ": 27, "electron_masses_by_direction_mₑ": {"normal to the ac plane": 11, "at 2° from c": "over 50", "at 2° from the normal to the bc plane": "over 50"}, "electron_mass_within_layers_mₑ": 20, "electron_density_of_states_mass_mₑ": 8.3, "effective_density_of_conduction_states_at_300_K_per_cm3": 6e+20, "conduction_bottom_at": "Γ", "distance_to_the_next_conduction_band_eV": 0.9, "hole_mass_mₑ": 7.4, "hole_masses_by_direction_mₑ": {"along b": 3.5, "at 11° from the normal to the ab plane": 14, "at 11° from a": 22}, "hole_mass_within_layers_mₑ": 5.9, "hole_density_of_states_mass_mₑ": 5.3, "effective_density_of_valence_states_at_300_K_per_cm3": 3e+20, "valence_top_at": "zone-boundary point k = (0, 0, 0.5)", "distance_to_the_next_valence_band_eV": 0.21}, "ground_state": {"method": "r²SCAN+rVV10", "program": "dft", "energy_above_hull_meV_per_atom": 13, "magnetic_order": "none"}, "notes_on_the_results": {"notes": ["Electrons, whose edge lies at Γ: 11.0 mₑ normal to the ac plane, 82 at 2° from c and 120 at 2° from the normal to the bc plane, with a harmonic mean of 27.0. Within the layers the mass runs from 11.0 mₑ along b to 120 along a, with a harmonic mean of 20.2, or 18.0 with the heavier counted as 50. Their density-of-states mass, with all bands and valleys, is 8.29 mₑ. At the edge's own wavevector, the next band lies 1.12 eV higher. Among the states within 0.1 eV of the edge, that vertical distance falls to about 0.90 eV.", "The remaining notes are on the crystal's structure and ground state.", "Learned potentials relaxed some other structures of this formula and put them higher, and DFT didn't calculate them, so one may still be lower.", "Spin–orbit coupling narrows the gap in r²SCAN+rVV10 little, if at all. In our tests on such compounds of Pb, Bi or Po, that gap was typically 20 to 30% narrower than HSE06's, which may itself be too wide."], "on_the_method": {"known_error": "We have no test on bands as narrow as its electrons' and holes', whose masses depend strongly on the functional, and whose real carriers often hop as small polarons."}}, "run_times": {"this_property": ["r²SCAN+rVV10 single point with band energies, 4 runs (30 atoms, 12 k-points): from 25 s (bands at 37 k-points) to 1.9 min (bands at 320 k-points) on 16 vCPUs (AMD EPYC), summing to 4.8 min.", "BoltzTraP2, band interpolation and Boltzmann transport (30 atoms, 3 bands, 188 irreducible k-points): 2 s on 4 vCPUs (Intel Xeon).", "Together these used 76 vCPU-minutes."]}}